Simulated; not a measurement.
{"formula": "PbTm2Se4", "space_group": "Pnma", "property": "infrared spectrum", "method": {"name": "r²SCAN+rVV10, from the harmonic vibrations at Γ and the Born charges, with the response to a field in r²SCAN", "program": "our DFT code", "known_error": "In our tests of r²SCAN on 200 measured infrared and Raman lines of 41 crystals, half of the frequencies were within 1.6% and nine in ten within 7%, soft ones worst, but no intensity was compared with a measurement; none of those tests used our PAW files with 4f in the core."}, "notes": ["By symmetry, the optical modes are 14Ag + 7B1g + 14B2g + 7B3g, seen in Raman spectra alone; 13B1u + 6B2u + 13B3u, seen in infrared spectra alone; and 7Au, seen in neither.", "Only a few kinds of bond are examined in naming a mode's motion, so it may also stretch others.", "The lines are at their harmonic, transverse frequencies. Stability away from Γ wasn't calculated. Intensities are areas, averaged over directions and for a mole of the formula as it's written. A relative one has the largest as 100, and is null where symmetry forbids the line. Brackets give the direction of the field that is absorbed. Only the main shares of the kinetic energy are given.", "The values leave out spin–orbit coupling.", "The remaining notes are on the crystal's structure and ground state.", "Tm is calculated as trivalent, with its 4f electrons held in the core, so their moment and levels are left out. Its PAW file is pslibrary's, regenerated with an added f projector that was set by agreement with VASP.", "Tm's empty 4f level may really lie below the conduction band, and narrow the gap.", "The gap in r²SCAN+rVV10 is usually too narrow, unless a real 4f level lies inside it.", "With spin–orbit coupling a gap in r²SCAN+rVV10 is usually too narrow, so it needn't be nearer the real one than the gap without.", "The ground state's values with spin–orbit coupling are our DFT code's without it, plus the changes that VASP finds in r²SCAN, since our DFT code can't add it with our PAW files that hold 4f electrons in the core."], "caution": "The crystal's structure or ground state is in some doubt; see the notes after the results.", "values": {"infrared_active_lines": 32, "strongest_line_cm-1": 119, "its_intensity_km_per_mol": 376, "total_intensity_km_per_mol": 2169, "highest_polar_longitudinal_frequency_cm-1": 224, "lines": [{"frequency_cm-1": 21, "symmetry": "Au", "relative_intensity": null, "raman_active": false, "kinetic_energy": "Pb 83%"}, {"frequency_cm-1": 22, "symmetry": "B1g", "relative_intensity": null, "raman_active": true, "kinetic_energy": "Pb 98%"}, {"frequency_cm-1": 24, "symmetry": "B3g", "relative_intensity": null, "raman_active": true, "kinetic_energy": "Pb 100%"}, {"frequency_cm-1": 26, "symmetry": "B2u (∥ b)", "relative_intensity": 22, "raman_active": false, "kinetic_energy": "Pb 74%, Tm 15%"}, {"frequency_cm-1": 28, "symmetry": "B3u (∥ a)", "relative_intensity": 5, "raman_active": false, "kinetic_energy": "Pb 35%, Tm 35%, Se 29%"}, {"frequency_cm-1": 29, "symmetry": "Ag", "relative_intensity": null, "raman_active": true, "kinetic_energy": "Pb 49%, Tm 31%, Se 20%"}, {"frequency_cm-1": 34, "symmetry": "B1u (∥ c)", "relative_intensity": 1, "raman_active": false, "kinetic_energy": "Pb 50%, Tm 28%, Se 22%"}, {"frequency_cm-1": 35, "symmetry": "Au", "relative_intensity": null, "raman_active": false, "kinetic_energy": "Tm 53%, Se 33%"}, {"frequency_cm-1": 35, "symmetry": "B3u (∥ a)", "relative_intensity": 41, "raman_active": false, "kinetic_energy": "Pb 63%, Se 20%, Tm 17%"}, {"frequency_cm-1": 36, "symmetry": "Ag", "relative_intensity": null, "raman_active": true, "kinetic_energy": "Pb 54%, Tm 25%, Se 20%"}, {"frequency_cm-1": 42, "symmetry": "B2g", "relative_intensity": null, "raman_active": true, "kinetic_energy": "Pb 47%, Tm 36%, Se 18%"}, {"frequency_cm-1": 44, "symmetry": "Ag", "relative_intensity": null, "raman_active": true, "kinetic_energy": "Pb 68%, Tm 21%"}, {"frequency_cm-1": 45, "symmetry": "Au", "relative_intensity": null, "raman_active": false, "kinetic_energy": "Tm 64%, Se 33%"}, {"frequency_cm-1": 45, "symmetry": "B1u (∥ c)", "relative_intensity": 0, "raman_active": false, "kinetic_energy": "Pb 38%, Tm 38%, Se 24%"}, {"frequency_cm-1": 45, "symmetry": "B2u (∥ b)", "relative_intensity": 1, "raman_active": false, "kinetic_energy": "Tm 67%, Se 32%"}, {"frequency_cm-1": 49, "symmetry": "B3u (∥ a)", "relative_intensity": 3, "raman_active": false, "kinetic_energy": "Tm 42%, Pb 35%, Se 23%"}, {"frequency_cm-1": 51, "symmetry": "B2g", "relative_intensity": null, "raman_active": true, "kinetic_energy": "Pb 60%, Tm 25%, Se 15%"}, {"frequency_cm-1": 52, "symmetry": "B1g", "relative_intensity": null, "raman_active": true, "kinetic_energy": "Tm 66%, Se 33%"}, {"frequency_cm-1": 56, "symmetry": "B3g", "relative_intensity": null, "raman_active": true, "kinetic_energy": "Tm 72%, Se 28%"}, {"frequency_cm-1": 60, "symmetry": "B3g", "relative_intensity": null, "raman_active": true, "kinetic_energy": "Tm 71%, Se 29%"}, {"frequency_cm-1": 61, "symmetry": "B1g", "relative_intensity": null, "raman_active": true, "kinetic_energy": "Tm 73%, Se 27%"}, {"frequency_cm-1": 66, "symmetry": "B1u (∥ c)", "relative_intensity": 13, "raman_active": false, "kinetic_energy": "Pb 44%, Tm 33%, Se 24%"}, {"frequency_cm-1": 71, "symmetry": "B2g", "relative_intensity": null, "raman_active": true, "kinetic_energy": "Se 40%, Tm 38%, Pb 22%"}, {"frequency_cm-1": 77, "symmetry": "B2g", "relative_intensity": null, "raman_active": true, "kinetic_energy": "Tm 39%, Pb 35%, Se 26%"}, {"frequency_cm-1": 79, "symmetry": "B1u (∥ c)", "relative_intensity": 29, "raman_active": false, "kinetic_energy": "Se 40%, Tm 36%, Pb 24%"}, {"frequency_cm-1": 81, "symmetry": "Ag", "relative_intensity": null, "raman_active": true, "kinetic_energy": "Se 60%, Tm 38%"}, {"frequency_cm-1": 81, "symmetry": "B3u (∥ a)", "relative_intensity": 0, "raman_active": false, "kinetic_energy": "Se 49%, Tm 31%, Pb 20%"}, {"frequency_cm-1": 92, "symmetry": "B3u (∥ a)", "relative_intensity": 27, "raman_active": false, "kinetic_energy": "Se 69%, Tm 30%"}, {"frequency_cm-1": 93, "symmetry": "Ag", "relative_intensity": null, "raman_active": true, "kinetic_energy": "Tm 68%, Se 30%"}, {"frequency_cm-1": 93, "symmetry": "B1u (∥ c)", "relative_intensity": 5, "raman_active": false, "kinetic_energy": "Se 49%, Tm 39%"}, {"frequency_cm-1": 94, "symmetry": "B2g", "relative_intensity": null, "raman_active": true, "kinetic_energy": "Se 66%, Tm 28%"}, {"frequency_cm-1": 96, "symmetry": "Ag", "relative_intensity": null, "raman_active": true, "kinetic_energy": "Se 73%, Tm 23%"}, {"frequency_cm-1": 97, "symmetry": "B1u (∥ c)", "relative_intensity": 0, "raman_active": false, "kinetic_energy": "Se 84%"}, {"frequency_cm-1": 99, "symmetry": "B3u (∥ a)", "relative_intensity": 2, "raman_active": false, "kinetic_energy": "Se 58%, Tm 29%"}, {"frequency_cm-1": 101, "symmetry": "B2g", "relative_intensity": null, "raman_active": true, "kinetic_energy": "Tm 42%, Se 41%, Pb 17%"}, {"frequency_cm-1": 104, "symmetry": "Ag", "relative_intensity": null, "raman_active": true, "kinetic_energy": "Se 54%, Tm 35%"}, {"frequency_cm-1": 113, "symmetry": "B2g", "relative_intensity": null, "raman_active": true, "kinetic_energy": "Tm 58%, Se 38%"}, {"frequency_cm-1": 117, "symmetry": "B1u (∥ c)", "relative_intensity": 66, "raman_active": false, "kinetic_energy": "Se 65%, Tm 33%"}, {"frequency_cm-1": 118, "symmetry": "B3u (∥ a)", "relative_intensity": 0, "raman_active": false, "kinetic_energy": "Se 55%, Tm 42%"}, {"frequency_cm-1": 119, "symmetry": "B2u (∥ b)", "relative_intensity": 100, "raman_active": false, "kinetic_energy": "Se 77%, Tm 22%", "motion": "stretches Tm–Se"}, {"frequency_cm-1": 120, "symmetry": "B3g", "relative_intensity": null, "raman_active": true, "kinetic_energy": "Se 88%", "motion": "stretches Tm–Se"}, {"frequency_cm-1": 120, "symmetry": "Au", "relative_intensity": null, "raman_active": false, "kinetic_energy": "Se 94%", "motion": "stretches Tm–Se"}, {"frequency_cm-1": 121, "symmetry": "B1g", "relative_intensity": null, "raman_active": true, "kinetic_energy": "Se 83%, Tm 17%", "motion": "stretches Tm–Se"}, {"frequency_cm-1": 133, "symmetry": "Au", "relative_intensity": null, "raman_active": false, "kinetic_energy": "Se 84%, Tm 16%", "motion": "stretches Tm–Se"}, {"frequency_cm-1": 133, "symmetry": "B2u (∥ b)", "relative_intensity": 19, "raman_active": false, "kinetic_energy": "Se 79%, Tm 21%", "motion": "stretches Tm–Se"}, {"frequency_cm-1": 134, "symmetry": "Ag", "relative_intensity": null, "raman_active": true, "kinetic_energy": "Se 51%, Tm 43%"}, {"frequency_cm-1": 134, "symmetry": "Au", "relative_intensity": null, "raman_active": false, "kinetic_energy": "Se 70%, Tm 30%", "motion": "stretches Tm–Se"}, {"frequency_cm-1": 136, "symmetry": "B2u (∥ b)", "relative_intensity": 51, "raman_active": false, "kinetic_energy": "Se 87%", "motion": "stretches Tm–Se"}, {"frequency_cm-1": 139, "symmetry": "B2g", "relative_intensity": null, "raman_active": true, "kinetic_energy": "Se 79%, Tm 19%"}, {"frequency_cm-1": 140, "symmetry": "B3g", "relative_intensity": null, "raman_active": true, "kinetic_energy": "Se 94%", "motion": "stretches Tm–Se"}, {"frequency_cm-1": 141, "symmetry": "B1g", "relative_intensity": null, "raman_active": true, "kinetic_energy": "Se 95%", "motion": "stretches Tm–Se"}, {"frequency_cm-1": 141, "symmetry": "B3u (∥ a)", "relative_intensity": 36, "raman_active": false, "kinetic_energy": "Se 79%, Tm 21%", "motion": "stretches Tm–Se"}, {"frequency_cm-1": 142, "symmetry": "B1g", "relative_intensity": null, "raman_active": true, "kinetic_energy": "Se 89%", "motion": "stretches Tm–Se"}, {"frequency_cm-1": 144, "symmetry": "B3g", "relative_intensity": null, "raman_active": true, "kinetic_energy": "Se 88%", "motion": "stretches Tm–Se"}, {"frequency_cm-1": 145, "symmetry": "B2g", "relative_intensity": null, "raman_active": true, "kinetic_energy": "Se 83%, Tm 17%", "motion": "stretches Tm–Se"}, {"frequency_cm-1": 145, "symmetry": "B1u (∥ c)", "relative_intensity": 1, "raman_active": false, "kinetic_energy": "Se 67%, Tm 32%", "motion": "stretches Tm–Se"}, {"frequency_cm-1": 146, "symmetry": "Ag", "relative_intensity": null, "raman_active": true, "kinetic_energy": "Se 77%, Tm 23%", "motion": "stretches Tm–Se"}, {"frequency_cm-1": 149, "symmetry": "Au", "relative_intensity": null, "raman_active": false, "kinetic_energy": "Se 78%, Tm 22%", "motion": "stretches Tm–Se"}, {"frequency_cm-1": 150, "symmetry": "B2u (∥ b)", "relative_intensity": 14, "raman_active": false, "kinetic_energy": "Se 77%, Tm 23%", "motion": "stretches Tm–Se"}, {"frequency_cm-1": 150, "symmetry": "B2g", "relative_intensity": null, "raman_active": true, "kinetic_energy": "Se 75%, Tm 25%", "motion": "stretches Tm–Se"}, {"frequency_cm-1": 151, "symmetry": "B3g", "relative_intensity": null, "raman_active": true, "kinetic_energy": "Se 72%, Tm 28%", "motion": "stretches Tm–Se"}, {"frequency_cm-1": 152, "symmetry": "B3u (∥ a)", "relative_intensity": 5, "raman_active": false, "kinetic_energy": "Se 67%, Tm 32%", "motion": "stretches Tm–Se"}, {"frequency_cm-1": 152, "symmetry": "B1g", "relative_intensity": null, "raman_active": true, "kinetic_energy": "Se 73%, Tm 27%", "motion": "stretches Tm–Se"}, {"frequency_cm-1": 154, "symmetry": "Ag", "relative_intensity": null, "raman_active": true, "kinetic_energy": "Se 71%, Tm 28%", "motion": "stretches Tm–Se"}, {"frequency_cm-1": 159, "symmetry": "B1u (∥ c)", "relative_intensity": 35, "raman_active": false, "kinetic_energy": "Se 71%, Tm 28%", "motion": "stretches Tm–Se"}, {"frequency_cm-1": 161, "symmetry": "B1u (∥ c)", "relative_intensity": 32, "raman_active": false, "kinetic_energy": "Se 74%, Tm 25%", "motion": "stretches Tm–Se"}, {"frequency_cm-1": 162, "symmetry": "Ag", "relative_intensity": null, "raman_active": true, "kinetic_energy": "Se 88%", "motion": "stretches Tm–Se"}, {"frequency_cm-1": 166, "symmetry": "B2g", "relative_intensity": null, "raman_active": true, "kinetic_energy": "Se 77%, Tm 23%", "motion": "stretches Tm–Se"}, {"frequency_cm-1": 167, "symmetry": "B3u (∥ a)", "relative_intensity": 49, "raman_active": false, "kinetic_energy": "Se 81%, Tm 18%", "motion": "stretches Tm–Se"}, {"frequency_cm-1": 168, "symmetry": "Ag", "relative_intensity": null, "raman_active": true, "kinetic_energy": "Se 74%, Tm 25%", "motion": "stretches Tm–Se"}, {"frequency_cm-1": 179, "symmetry": "B3u (∥ a)", "relative_intensity": 0, "raman_active": false, "kinetic_energy": "Se 73%, Tm 24%", "motion": "stretches Tm–Se"}, {"frequency_cm-1": 181, "symmetry": "Ag", "relative_intensity": null, "raman_active": true, "kinetic_energy": "Se 84%", "motion": "stretches Tm–Se"}, {"frequency_cm-1": 181, "symmetry": "B1u (∥ c)", "relative_intensity": 0, "raman_active": false, "kinetic_energy": "Se 80%, Tm 19%", "motion": "stretches Tm–Se"}, {"frequency_cm-1": 185, "symmetry": "B1u (∥ c)", "relative_intensity": 0, "raman_active": false, "kinetic_energy": "Se 82%, Tm 16%", "motion": "stretches Tm–Se"}, {"frequency_cm-1": 186, "symmetry": "B2g", "relative_intensity": null, "raman_active": true, "kinetic_energy": "Se 80%, Tm 19%", "motion": "stretches Tm–Se"}, {"frequency_cm-1": 187, "symmetry": "B2g", "relative_intensity": null, "raman_active": true, "kinetic_energy": "Se 79%, Tm 18%", "motion": "stretches Tm–Se"}, {"frequency_cm-1": 199, "symmetry": "B3u (∥ a)", "relative_intensity": 0, "raman_active": false, "kinetic_energy": "Se 75%, Tm 24%", "motion": "stretches Tm–Se"}, {"frequency_cm-1": 206, "symmetry": "B3u (∥ a)", "relative_intensity": 2, "raman_active": false, "kinetic_energy": "Se 85%, Tm 15%", "motion": "stretches Tm–Se"}, {"frequency_cm-1": 210, "symmetry": "B1u (∥ c)", "relative_intensity": 13, "raman_active": false, "kinetic_energy": "Se 81%, Tm 18%", "motion": "stretches Tm–Se"}, {"frequency_cm-1": 212, "symmetry": "Ag", "relative_intensity": null, "raman_active": true, "kinetic_energy": "Se 87%", "motion": "stretches Tm–Se"}, {"frequency_cm-1": 214, "symmetry": "B2g", "relative_intensity": null, "raman_active": true, "kinetic_energy": "Se 84%", "motion": "stretches Tm–Se"}]}, "structure": {"cell": {"a": 12.407, "b": 4.048, "c": 14.78}, "sites": [["Pb", "4c", 0.2228, 0.25, 0.1686], ["Tm", "4c", 0.0578, 0.25, 0.3917], ["Tm", "4c", 0.0829, 0.25, 0.9021], ["Se", "4c", 0.0921, 0.25, 0.5769], ["Se", "4c", 0.2943, 0.25, 0.832], ["Se", "4c", 0.3715, 0.25, 0.5288], ["Se", "4c", 0.4798, 0.25, 0.2865]], "relaxed_in": "r²SCAN+rVV10", "starting_structure": "a calculated one from the Materials Project"}, "ground_state": {"method": "r²SCAN+rVV10", "program": "our DFT code", "energy_above_hull_meV_per_atom": 7, "magnetic_order_without_4f_moments": "none"}, "notes_on_the_results": {"notes": ["The Born charges, as means over directions and each element's atoms, are 4.16 for Pb, 3.94 for Tm and −3.01 for Se. A line's dipole needn't follow from the mean Born charges, since their principal values run from 3.17 to 4.69 for Tm and from −3.56 to −2.10 for Se.", "The remaining notes are on the crystal's structure and ground state.", "Learned potentials relaxed some other structures of this formula and put them higher, and DFT didn't calculate them, so one may still be lower.", "The ground state's band edges weren't searched for again with spin–orbit coupling, so its gap with that may be too wide."]}, "run_times": {"this_property": ["Our DFT code, r²SCAN+rVV10 finite-difference Γ-point phonons with their ground state (28 atoms, 24 k-points): 29 min on 16 vCPUs (Intel Xeon).", "Our DFT code, r²SCAN DFPT permittivity and Born charges with their ground state (28 atoms, 24 k-points, 128-point k-mesh for the field's response in a reduced basis): 18 min on 16 vCPUs (Intel Xeon).", "Together these used 12 vCPU-hours."]}}